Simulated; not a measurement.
{"formula": "RbZn4P3", "space_group": "P4/mmm", "property": "refractive index and optical absorption", "method": {"name": "r²SCAN by independent particles, moved to HSE06's gap, without excitons, local fields, phonons or spin–orbit coupling", "program": "dft", "known_error": "In our tests on 54 crystals with direct gaps over 1.2 eV, it missed the refractive index measured below the gap by 3% on average, while Abbe numbers were about a quarter too high, and absorption near the edge was often only half the measured."}, "caution": "Some of these results are doubtful; see the notes after them.", "values": {"refractive_index_at_long_wavelengths": 2.96, "electronic_permittivity": 8.74, "refractive_index_at_589_nm": 3.29, "refractive_index_at_589_nm_by_polarisation": {"across c": 3.33, "along c": 3.2}, "birefringence_at_long_wavelengths": 0.118, "birefringence_at_589_nm": 0.13, "abbe_number": null, "onset_of_direct_absorption_at_1_per_μm_eV": 2.28, "onset_above_band_gap_eV": 1.3, "onset_of_direct_absorption_at_10_per_μm_eV": 3.14, "direct_absorption_at_589_nm_per_μm": 0.55, "efficiency_of_an_ideal_solar_cell_0.5_μm_thick_by_direct_absorption_percent": 12.7}, "structure": {"cell": {"a": 4.033, "c": 10.14}, "sites": [["Rb", "1a", 0, 0, 0], ["Zn", "4i", 0, 0.5, 0.3444], ["P", "1b", 0, 0, 0.5], ["P", "2h", 0.5, 0.5, 0.2175]], "relaxed_in": "r²SCAN", "starting_structure": "a measured one from the Crystallography Open Database"}, "ground_state": {"method": "r²SCAN", "program": "dft", "energy_above_hull_meV_per_atom": 0, "magnetic_order": "none"}, "notes_on_the_results": {"notes": ["Every transition is moved up by 0.50 eV, which makes the least direct gap 0.98 eV, as in HSE06. That is also its band gap.", "The transition across r²SCAN's least direct gap, at Γ, is weak: its Kane energy 2|p|²/m is 0.07 eV, as a mean over polarisations (0.11 across c and 0.00 along c). That is summed over the 2 transitions within about 0.03 eV of the lowest. The first transition at that point whose mean Kane energy is 1 eV or more lies 1.29 eV higher.", "Direct absorption that is under 1 per μm, but can still matter in a thick piece, begins at the least direct gap of 0.98 eV.", "The polarisations' onsets lie close together: their spread, from where one reaches 1 per μm to where all do, is 0.02 eV.", "Up to 8 eV, the mean ε₂, smoothed, has peaks of 20 at 4.4 eV and 21 at 5.0 eV.", "Light of 589 nm lies above the direct gap, so the index there is the real part of a complex one, which we haven't tested and which can change fast with the wavelength. The mean index rises by 0.3284 from 656 to 486 nm, for an Abbe number of 7.0, which doesn't count, since the crystal absorbs at or near those wavelengths.", "Sunlight (AM1.5G) offers 49.4 mA/cm² above the band gap of 0.98 eV, of which a film 500 nm thick on a mirror, with no reflection at its front, absorbs 20.7. With only the radiative loss of a perfect absorber with that gap, a film's efficiency would be 12.7%. That is as uncertain as the absorption near the edge.", "The shift exceeds the gap that it corrects, so the strength of the absorption near the edge is uncertain.", "The onsets share the error of HSE06's gap. In our tests on 27 semiconductors to which it gave under 1 eV, HSE06 missed the measured gap by 0.2 eV on average.", "The remaining notes are on the crystal's structure and ground state.", "Learned potentials relaxed some other structures of this formula and put them higher, and DFT didn't calculate them, so one may still be lower.", "In r²SCAN, a gap as narrow as this crystal's is often half the real one, or less."]}, "run_times": {"this_property": ["HSE06 single point with band energies (8 atoms, 147 k-points, bands at 2 k-points): 16 s on 16 vCPUs (AMD EPYC).", "r²SCAN single point with independent-particle optics, 2 runs (8 atoms, 196 k-points): 10 s (1 k-point for the optics, 11 empty bands) and 2.1 min (33 empty bands) on 4 vCPUs.", "Together these used 13 vCPU-minutes."]}}